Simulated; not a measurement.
{"formula": "Al5As3S3", "space_group": "Pmm2", "property": "electric field gradients and quadrupole couplings", "method": {"name": "r²SCAN", "program": "dft", "known_error": "In our tests on 74 crystals, 83 quadrupole couplings of various elements lay typically 10% from the measured ones, and within 25% four times in five, though small ones can be far off."}, "notes": ["The gradients are for atoms at rest. Vzz is the tensor's principal value of largest size. A coupling is the size of eQVzz/h, for the isotope's tabulated quadrupole moment Q (Stone, IAEA, INDC(NDS)-0833, 2021). A site's number counts its element's sites in the structure's order.", "The remaining notes are on the crystal's structure and ground state.", "The gap in r²SCAN is typically 20 to 30% too narrow, by our tests."], "values": {"sites": {"Al1": {"Vzz_1e21_V_per_m2": 0.022, "asymmetry": 0.28, "isotope": "27Al", "quadrupole_coupling_size_MHz": 0.077, "highest_NQR_line_MHz": 0.023}, "Al2": {"Vzz_1e21_V_per_m2": -2.37, "asymmetry": 0.01, "isotope": "27Al", "quadrupole_coupling_size_MHz": 8.4, "highest_NQR_line_MHz": 2.52}, "Al3": {"Vzz_1e21_V_per_m2": 0.76, "asymmetry": 0.13, "isotope": "27Al", "quadrupole_coupling_size_MHz": 2.69, "highest_NQR_line_MHz": 0.805}, "As1": {"Vzz_1e21_V_per_m2": -1.98, "asymmetry": 0.22, "Vzz_axis": "along a", "isotope": "75As", "quadrupole_coupling_size_MHz": 14.9, "highest_NQR_line_MHz": 7.49}, "As2": {"Vzz_1e21_V_per_m2": -2.12, "asymmetry": 0.68, "Vzz_axis": "along a", "isotope": "75As", "quadrupole_coupling_size_MHz": 15.9, "highest_NQR_line_MHz": 8.56}, "S1": {"Vzz_1e21_V_per_m2": -9.12, "asymmetry": 0.59, "isotope": "33S", "quadrupole_coupling_size_MHz": 15.3, "highest_NQR_line_MHz": 8.09}, "S2": {"Vzz_1e21_V_per_m2": -8.88, "asymmetry": 0.3, "isotope": "33S", "quadrupole_coupling_size_MHz": 14.9, "highest_NQR_line_MHz": 7.56}}}, "structure": {"cell": {"a": 3.878, "b": 11.617, "c": 5.583}, "sites": [["Al", "1a", 0, 0, 0], ["Al", "2g", 0, 0.3462, 0.0311], ["Al", "2h", 0.5, 0.1755, 0.5045], ["As", "1c", 0.5, 0, 0.2621], ["As", "2g", 0, 0.178, 0.7641], ["S", "1b", 0, 0.5, 0.8066], ["S", "2h", 0.5, 0.3367, 0.2687]], "relaxed_in": "r²SCAN", "starting_structure": "a calculated one, made by putting other elements into a structure from the Materials Project or the Crystallography Open Database and relaxing it with the learned potential PET-OMat"}, "ground_state": {"method": "r²SCAN", "program": "dft", "energy_above_hull_meV_per_atom": 25, "magnetic_order": "none"}, "notes_on_the_results": {"notes": ["By Löwdin's projections, As1's p orbital along the axis of Vzz holds 1.32 electrons, and the two across it 1.31 each on average; As2's p orbital along the axis of Vzz holds 1.32 electrons, and the two across it 1.31 each on average. These counts move charge from anions to cations, so they compare only between sites with like neighbours, and to about 0.03 electron. In our tests an imbalance of under 0.2 electron followed the gradient poorly."]}, "run_times": {"this_property": ["r²SCAN single point with electric field gradients (11 atoms, 160 k-points): 18 s on 4 vCPUs (AMD EPYC).", "r²SCAN single point (11 atoms, 160 k-points): 22 s on 4 vCPUs (AMD EPYC).", "Together these used 2.7 vCPU-minutes."]}}